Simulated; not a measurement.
{"formula": "Li3NbO4", "space_group": "C2/m", "property": "spin–orbit splittings at the band edges", "method": {"name": "r²SCAN with spin–orbit coupling", "program": "dft", "known_error": "In our tests on 11 semiconductors with no atom heavier than tellurium, r²SCAN's split-off energies were typically 5% under the measured ones (in Carrier and Wei, arXiv:cond-mat/0403409), while its gaps are usually too narrow, and its spin splittings have had only one test against measurement (Sakano et al., arXiv:1205.3005)."}, "notes": ["The bands, and so the gap, were made self-consistent with spin–orbit coupling, with no atom moved.", "The crystal has an inversion, which with time reversal keeps every level twofold, so no band's spins are split.", "Coordinates of k are in the reciprocal axes of the conventional cell.", "The remaining notes are on the crystal's structure and ground state.", "The gap in r²SCAN is typically 20 to 30% too narrow, by our tests."], "structure": {"cell": {"a": 9.81, "b": 3.047, "c": 5.094, "beta": 102.53}, "sites": [["Li", "2a", 0, 0, 0], ["Li", "4i", 0.2489, 0, 0.7881], ["Nb", "2d", 0, 0.5, 0.5], ["O", "4i", 0.1124, 0, 0.3901], ["O", "4i", 0.3801, 0, 0.145]], "relaxed_in": "r²SCAN", "starting_structure": "a calculated one from the Open Quantum Materials Database"}, "values": {"r²SCAN_gap_without_the_coupling_eV": 2.86, "r²SCAN_gap_with_the_coupling_eV": 2.86, "valence_top_at": "zone-boundary point k = (1, 0, −0.5)", "conduction_bottom_at": "zone-boundary point k = (1, 0, 0)", "valence_spin_splitting_meV": 0, "valence_spin_splitting_coefficient_α_eV_Å": 0, "conduction_spin_splitting_meV": 0, "conduction_spin_splitting_coefficient_α_eV_Å": 0}, "ground_state": {"method": "r²SCAN", "program": "dft", "energy_above_hull_meV_per_atom": 62, "magnetic_order": "none"}, "notes_on_the_results": {"notes": ["Without the coupling, neither edge is a threefold level that lies clear of the other bands, so no split-off energy is given.", "The remaining notes are on the crystal's structure and ground state.", "The crystal lies 62 meV per atom above another structure of this formula, a measured one (COD 2009724) in space group I-43m."]}, "run_times": {"this_property": ["r²SCAN+SOC single point with band energies (8 atoms, 128 k-points, with a search for the band edges over many further k-points): 7 s on 16 vCPUs (AMD EPYC)."]}}